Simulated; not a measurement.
{"formula": "RaSnTeO6", "space_group": "P312", "property": "spin–orbit splittings at the band edges", "method": {"name": "r²SCAN with spin–orbit coupling", "program": "dft", "known_error": "In our tests on 11 semiconductors with no atom heavier than tellurium, r²SCAN's split-off energies were typically 5% under the measured ones (in Carrier and Wei, arXiv:cond-mat/0403409), while its gaps are usually too narrow, and its spin splittings have had only one test against measurement (Sakano et al., arXiv:1205.3005)."}, "notes": ["The bands, and so the gap, were made self-consistent with spin–orbit coupling, with no atom moved.", "Coordinates of k are in the reciprocal axes of the conventional cell.", "The remaining notes are on the crystal's structure and ground state.", "Nearly all the compounds of Ra from which the hull is built are copies of like elements' compounds, so a missing competing phase is likelier than usual.", "The gap in r²SCAN is typically 20 to 30% too narrow, by our tests."], "values": {"r²SCAN_gap_without_the_coupling_eV": 3.31, "r²SCAN_gap_with_the_coupling_eV": 3.25, "valence_top_at": "near k = (0.14, 0.14, 0.1)", "conduction_bottom_at": "Γ", "valence_spin_splitting_meV": 110, "conduction_spin_splitting_meV": 0, "conduction_spin_splitting_coefficient_α_eV_Å": "under 0.05"}, "structure": {"cell": {"a": 5.367, "c": 5.964}, "sites": [["Ra", "1a", 0, 0, 0], ["Sn", "1d", "1/3", "2/3", 0.5], ["Te", "1f", "2/3", "1/3", 0.5], ["O", "6l", 0.3955, 0.0183, 0.6876]], "relaxed_in": "r²SCAN", "starting_structure": "a guess, made by putting other elements into another crystal's structure, with its cell estimated from like compounds, by learned potentials and a fit to DFT's volumes"}, "ground_state": {"method": "r²SCAN", "program": "dft", "energy_above_hull_meV_per_atom": 0, "magnetic_order": "none"}, "notes_on_the_results": {"notes": ["Without the coupling, neither edge is a threefold level that lies clear of the other bands, so no split-off energy is given.", "Spins at the valence edge: the band's two branches lie 107 meV apart. The edge is a valley away from the k-points at which time reversal makes them meet, so it has no linear coefficient. Of such points the band comes nearest to the edge at Γ, 100 meV lower, near which its branches part by 2αk, with α of 0.19 eV Å along [0 0 1] and next to nothing across it.", "Spins at the conduction edge: the band's two branches lie within 1 meV of each other. Near Γ they have no splitting that is linear in k, or one with a coefficient under 0.05 eV Å."]}, "run_times": {"this_property": ["r²SCAN+SOC single point with band energies (9 atoms, 81 k-points, with a search for the band edges over many further k-points): 47 s on 16 vCPUs (AMD EPYC)."]}}